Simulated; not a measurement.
{"formula": "BaPd(SO4)2", "space_group": "C2/m", "property": "point defect", "of": {"defect": "Cl on O's site", "site": ["O", "4i", 0.3637, 0, 0.0317]}, "method": {"name": "r²SCAN supercell at one k-point, searched from several starting structures in PBEsol, relaxed in VASP, given its energies by single points in our DFT code, corrected for its size, and set against HSE06's band edges", "program": "VASP 6.6.1 for the supercells' structures, with our DFT code for their energies, our DFT code for the band edges and the permittivity, and pydefect 0.10.1 for the correction", "known_error": "Twenty donors' levels were 0.15 eV from measured ones on average, but the seven deeper than 0.1 eV were 0.4 off and the worst 1.4; formation energies were 0.5 eV off for Schottky and Frenkel pairs, nearly all in halides, and a like calculation of neutral oxygen vacancies was 0.8 eV off. All those tests but the oxygen vacancies' had VASP's energies for the supercells, and not our DFT code's. The cells weren't relaxed again in our DFT code, which would usually change the energies only slightly. A capture's relaxation and emission peak are more sensitive to that."}, "notes": ["The remaining notes are on the crystal's structure and ground state.", "In our tests on compounds of Rh, Ir, Pd, Pt or Au with oxygen or a halogen, the gap in r²SCAN was typically 30 to 50% narrower than HSE06's, which may itself be too wide."], "caution": "Some of these results are doubtful; see the notes after them.", "structure": {"cell": {"a": 10.408, "b": 5.069, "c": 8.14, "beta": 118.7}, "sites": [["Ba", "2a", 0, 0, 0], ["Pd", "2c", 0, 0, 0.5], ["S", "4i", 0.406, 0, 0.232], ["O", "4i", 0.285, 0, 0.2724], ["O", "4i", 0.3637, 0, 0.0317], ["O", "8j", 0.0027, 0.2606, 0.314]], "relaxed_in": "r²SCAN", "starting_structure": "a calculated one from the Alexandria database"}, "values": {"host_band_gap_eV": 3.33, "stable_charges": [1, 0, -1], "transition_levels": [{"charges": "+1/0", "above_valence_band_eV": 2.09, "below_conduction_band_eV": 1.24}, {"charges": "0/-1", "above_valence_band_eV": 2.11, "below_conduction_band_eV": 1.21}], "formation_energy_with_fermi_level_at_valence_band_top_eV": {"+1": 0.44, "0": 2.53, "-1": 4.65}, "formation_energy_with_fermi_level_in_mid_gap_eV": 2.11, "growth_for_these_energies": {"favours_the_defect": "most", "chemical_potentials_from_elements_at_0_K_eV": {"Cl": -1.2, "O": -1.37}, "in_equilibrium_with": ["the phases into which the crystal would decompose, in its place", "Cl₂ gas at 1000 K and 1 bar", "solid PdSO₄ from OQMD", "solid PdS from the Materials Project"]}, "unpaired_electrons": {"+1": 0, "0": 1, "-1": 0}, "capture_of_a_carrier": {"charge_before": 0, "captures": "hole", "zero_phonon_line_eV": 2.09, "relaxation_energy_eV": null, "mean_phonon_energy_meV": null, "huang_rhys_factor": null, "classical_barrier_to_nonradiative_capture_eV": null, "emission_peak_if_radiative_eV": null, "emission_width_at_300_K_eV": null}}, "ground_state": {"method": "r²SCAN", "program": "our DFT code", "energy_above_hull_meV_per_atom": 25, "magnetic_order": "none"}, "notes_on_the_results": {"notes": ["Charges from +1 to −1 were calculated, in a supercell of 48 atoms whose images lie 9.6 Å apart. There, at one mean-value k-point, away from Γ, VASP relaxed 13 defect structures with PBEsol, and then, with r²SCAN, the best at each charge that the defect held. A relaxation stops, often at its first step in the second functional, once it is predicted to gain under 4 meV more in the first or 8 meV in the second, and that gain is counted. One that runs out of steps may have up to 50 meV left. The size correction (after Kumagai and Oba) uses a static permittivity of 4.9 to 8.3 by axis. Of three sites it is on the one that is lowest at a charge of +1, by 0.04 and 0.04 eV in PBEsol. Its other charges were started only there, and on another site its levels may differ.", "Aligned by the mean electrostatic potential, HSE06's valence-band top lies 1.08 eV below r²SCAN's, and its conduction-band bottom 0.68 eV above r²SCAN's, whose gap is 1.57 eV with the supercell's settings. Unless it is said below, a deep level stays put while those edges move, so its depth changes by that edge's shift.", "The formation energies and levels are from single points in our DFT code with r²SCAN, at the same k-point, on the structures that VASP relaxed: the perfect cell's and the defect's at charges of +1, 0 and −1. The elements' energies are our DFT code's too, as the chemical potentials are. The structures, the spins, the orbitals that decide which states count and the relaxation that follows a capture are VASP's. So are r²SCAN's own gap and band edges above, and the energy by which the perfect crystal traps a carrier, which therefore compares only roughly with the energies here.", "At a charge of +1, it has 1 S at 2.04 Å, where O had 1 S at 1.47 Å, and lies 0.6 Å off the site. At a charge of 0, with one unpaired electron and 51% of the atoms' spin on one S and one Cl, it has 3 S at 2.58 to 3.29 Å, 4 O at 3.08 to 3.14 Å, 3 Ba at 3.17 to 3.46 Å and 1 Pd at 3.34 Å, where O had 1 S at 1.47 Å and 2 Ba at 2.98 Å, and lies 0.9 Å off the site. At a charge of −1, it has 4 S at 2.98 to 3.46 Å, 10 O at 3.05 to 3.34 Å, 1 Pd at 3.08 Å and 3 Ba at 3.10 to 3.31 Å, where O had 1 S at 1.47 Å, 4 O at 2.46 to 3.33 Å and 2 Ba at 2.98 Å, and lies 1.2 Å off the site.", "These energies put the crystal 25 meV per atom above its competing phases of other formulas, which is within the functional's error, so it is taken as level with them, which narrows the chemical potentials' range or fixes them.", "At a charge of 0 the defect can capture a hole from the valence-band top, which frees 2.09 eV. The energy that the atoms then give to phonons is uncertain, since before they move the captured carrier may lie partly in a band, so it isn't given, and nor is what follows from it. Any error in HSE06's gap passes into these energies. The hole is taken from its band's edge, though by this method it first traps itself in this crystal, by 0.43 eV, which would lower the zero-phonon line by as much.", "At a charge of −1 at least one starting structure didn't settle, or rearranged the whole cell, and is left out.", "Cl₂ and O₂ are taken as no richer than at 1000 K and 1 bar, and all else is at 0 K. The supercell's shape and volume were held, and the strain around this Cl reaches its images, so the formation energies may be too high or too low.", "The charge 0 is stable by only 0.01 eV, which is within this method's error, so it may not be stable at all. Only the nearest neighbours are listed, so longer bonds may be left out. In such a compound of Pd, HSE06's gap may be too wide as well as too narrow, and the levels' depths err with it. The edges' error also passes into the formation energies of charged states, and of those with a shallow or localised carrier."]}, "run_times": {"this_property": ["Our DFT code, r²SCAN single point (12 atoms, 60 k-points): 12 s on 4 vCPUs (Intel Xeon).", "Our DFT code, HSE06 single point with band energies (12 atoms, 60 k-points, bands at 2 k-points): 52 s on 16 vCPUs (Intel Xeon).", "Our DFT code, r²SCAN single point with band energies (12 atoms, 100 k-points, bands at 4 k-points): 12 s on 4 vCPUs (Intel Xeon).", "Our DFT code, r²SCAN DFPT Γ-point phonons, permittivity and Born charges with their ground state (12 atoms, 100 k-points, further k-points of its own for the field's response): 56 s on 16 vCPUs (Intel Xeon).", "pydefect, finite-size charge corrections, 14 runs: 2 to 3 s each on 4 vCPUs (AMD EPYC), summing to 33 s.", "Our DFT code, r²SCAN single point, 4 runs (48 atoms, 1 k-point): from 10 s to 35 s (spin-polarised) on 4 vCPUs (Intel Xeon), summing to 79 s.", "Its runs, timed or not, include those on the perfect crystal, and any on an element, but not those behind its hull of competing phases."]}}